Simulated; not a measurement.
{"formula": "InAlSb2", "space_group": "I-42d", "property": "Bader charges", "method": {"name": "r²SCAN+rVV10, with Bader's analysis of the density", "program": "our DFT code", "known_error": "In our tests on over 100 crystals, our DFT code's and VASP's mean charges of an element differed by 0.01 e in the median, and by about 0.3 e at most, in perchlorates, where our DFT code's match a calculation with all the electrons."}, "notes": ["A Bader charge is not an oxidation state: in a salt it's usually smaller, and in an alloy it also counts how the atoms share the space.", "Our own script averages the atoms' charges, and gives any maximum of the density on a bond between two like atoms of a non-metal or metalloid to those atoms.", "The values leave out spin–orbit coupling.", "The remaining notes are on the crystal's structure and ground state.", "Without spin–orbit coupling, a narrow gap in r²SCAN+rVV10 of a compound of Sb, Te, Hg or Tl can be too wide as well as too narrow.", "With spin–orbit coupling a gap in r²SCAN+rVV10 is usually too narrow, so it needn't be nearer the real one than the gap without."], "structure": {"cell": {"a": 6.335, "c": 12.638}, "sites": [["In", "4a", 0, 0, 0], ["Al", "4b", 0, 0, 0.5], ["Sb", "8d", 0.271, 0.25, 0.125]], "relaxed_in": "r²SCAN+rVV10", "starting_structure": "a calculated one from the Alexandria database"}, "values": {"mean_charges_e": {"In": 0.53, "Al": 1.8, "Sb": -1.17}, "mean_basin_volumes_Å3": {"In": 27.0, "Al": 10.3, "Sb": 44.8}}, "ground_state": {"method": "r²SCAN+rVV10", "program": "our DFT code", "energy_above_hull_meV_per_atom": 0, "magnetic_order": "none"}, "run_times": {"this_property": ["Our DFT code, r²SCAN+rVV10 single point with Bader charges (8 atoms, 147 k-points): 27 s on 4 vCPUs (AMD EPYC)."]}}